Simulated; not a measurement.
{"formula": "NaBi2SbO6", "space_group": "R3", "property": "relaxed structure and formation energy", "method": {"name": "r²SCAN", "program": "dft", "known_error": "On oxides and halides in our tests, it missed measured formation enthalpies by 0.07 eV per atom and volumes by 1% on average. Its competing phases and elements may have used any of our builds. Put on one zero, their energies agreed within 0.13 meV per atom in nine of ten, but about one magnetic run in fifty ended in another state."}, "notes": ["A learned potential took the relaxation's first steps, and DFT finished it. No distortion of lower symmetry was looked for, except any that an order of spins or orbitals brings, so the crystal may be unstable against one.", "The values with spin–orbit coupling rest on a further run, with no atom moved. All the others leave it out. In our tests on four compounds of Pb, formation energies lay 0.12 eV per atom below measured enthalpies on average without the coupling, and 0.03 below with it.", "The hull is built from a list of measured and predicted phases of these elements, in the same method. Most of those were relaxed by a learned potential and then loosely by DFT, which in a few left the potential's cell as it was.", "Without spin–orbit coupling, which lowers free atoms of Tl, Pb, Bi and Po, the cohesive energy is too high.", "A label such as Bi1 counts that element's sites, in the structure's order.", "The formation energy is relative to bcc Na, rhombohedral Bi, rhombohedral Sb and O₂ molecules.", "Our list of phases has no other structure of this formula, so none was compared.", "With spin–orbit coupling a gap in r²SCAN is usually too narrow, so it needn't be nearer the real one than the gap without."], "values": {"formation_energy_eV_per_atom": -1.508, "energy_above_hull_meV_per_atom": 28, "cohesive_energy_eV_per_atom": 4.03, "band_gap_eV": 3.62, "gap_is_direct": false, "least_direct_gap_eV": 3.72, "density_g_per_cm3": 7.69, "volume_Å3_per_atom": 14.22, "magnetic_order": "none", "formation_energy_with_spin_orbit_eV_per_atom": -1.409, "band_gap_with_spin_orbit_eV": 3.01, "least_direct_gap_with_spin_orbit_eV": 3.07, "dimensions_of_bonding": 3, "is_polar": true, "nearest_neighbours_Å": {"Sb–O": 1.97, "Na–O": 2.25, "Bi–O": 2.27}, "neighbours": {"Na": "6 O (3 at 2.25 and 3 at 2.42 Å) [NaO₆ octahedron, angles 79 to 105°]", "Bi1": "6 O (3 at 2.37 and 3 at 2.42 Å)", "Bi2": "6 O (3 at 2.27 and 3 at 2.56 Å)", "Sb": "6 O (3 at 1.97 and 3 at 2.03 Å) [SbO₆ octahedron, angles 80 to 98°]", "O1": "1 Sb at 2.03 Å, 1 Na at 2.25 Å and 2 Bi at 2.27 and 2.42 Å", "O2": "1 Sb at 1.97 Å, 2 Bi at 2.37 and 2.56 Å and 1 Na at 2.42 Å"}, "shortest_distances_of_other_pairs_Å": {"Bi–Sb": 3.05, "Na–Bi": 3.22}, "lowest_mixture_of_other_formulas": [{"formula": "Bi2O3", "space_group": "P2_1/c", "share_of_atoms": 0.5, "formation_energy_eV_per_atom": -1.284, "structure_is_from": "the Materials Project"}, {"formula": "NaSbO3", "space_group": "R-3", "share_of_atoms": 0.5, "formation_energy_eV_per_atom": -1.789, "structure_is_from": "the Materials Project"}], "energy_above_that_mixture_meV_per_atom": 28}, "structure": {"cell": {"a": 5.812, "c": 14.586}, "sites": [["Na", "3a", 0, 0, 0], ["Bi", "3a", 0, 0, 0.2204], ["Bi", "3a", 0, 0, 0.7216], ["Sb", "3a", 0, 0, 0.5125], ["O", "9b", 0.0303, 0.7559, 0.6054], ["O", "9b", 0.0843, 0.3387, 0.1132]], "relaxed_in": "r²SCAN", "before_relaxation": {"source": "a calculated one from the Alexandria database", "space_group": "R3", "cell": {"a": 5.868, "c": 14.972}, "sites": [["Na", "3a", 0, 0, 0], ["Bi", "3a", 0, 0, 0.2199], ["Bi", "3a", 0, 0, 0.7222], ["Sb", "3a", 0, 0, 0.5151], ["O", "9b", 0.0208, 0.7486, 0.6065], ["O", "9b", 0.0751, 0.3418, 0.1156]]}}, "notes_on_the_results": {"notes": ["Through its 6 O, Na shares a face with 1 Bi, edges with 3 Bi, and corners with 3 Bi and 6 Sb. Through its 6 O, Bi1 shares a face with 1 Na, edges with 3 Sb, and corners with 3 Na and 6 Bi (Bi–O–Bi 114 to 124°). Through its 6 O, Bi2 shares a face with 1 Sb, edges with 3 Na, and corners with 6 Bi (Bi–O–Bi 114 to 124°) and 3 Sb. Through its 6 O, Sb shares a face with 1 Bi, edges with 3 Bi, and corners with 6 Na and 3 Bi.", "No moments survive from a start with parallel spins.", "The band gap is indirect, from a point near k = (0.29, 0, 1.43) to the zone-boundary point k = (0, 0.5, 1). The least direct gap lies at a point near k = (0.06, 0.41, 1.06). Here k is in the reciprocal axes of the conventional cell.", "Without spin–orbit coupling, a wide gap in r²SCAN of an oxide of Bi is typically within about 10% of the measured edge of absorption."]}, "run_times": {"relaxation_and_ground_state": ["The learned potential PET-MAD, first guess at the structure, which DFT may not use (10 atoms): 13 s on 4 vCPUs (AMD EPYC).", "r²SCAN single point, 3 runs (10 atoms): from 4 s (50 k-points) to 8 s (320 k-points) on 4 vCPUs (AMD EPYC), summing to 18 s.", "r²SCAN relaxation (10 atoms, 4×4×4 k-mesh, 7 steps): 16 s on 4 vCPUs (Intel Xeon).", "r²SCAN single point with band energies, 3 runs (10 atoms, 4×4×4 k-mesh): from 5 s (bands at 15 k-points) to 11 s (bands at 81 k-points) on 4 vCPUs (AMD EPYC), summing to 23 s.", "r²SCAN+SOC single point with band energies (10 atoms, 50 k-points, bands at 11 k-points): 18 s on 4 vCPUs (Intel Xeon).", "r²SCAN+SOC single point with band energies (10 atoms, 50 k-points, with a search for the band edges over many further k-points): 8 s on 16 vCPUs (AMD EPYC).", "Together these used 8.0 vCPU-minutes."]}}